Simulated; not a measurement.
{"formula": "Ta5Ru6Sb", "space_group": "Immm", "property": "Bader charges", "method": {"name": "r²SCAN, with Bader's analysis of the density", "program": "our DFT code", "known_error": "In our tests on over 100 crystals, our DFT code's and VASP's mean charges of an element differed by 0.01 e in the median, and by about 0.3 e at most, in perchlorates, where our DFT code's match a calculation with all the electrons."}, "notes": ["Sites are numbered by element in the order of the structure's list, and are given only where an element's atoms differ by 0.05 e or more.", "A Bader charge is not an oxidation state: in a salt it's usually smaller, and in an alloy it also counts how the atoms share the space.", "Our own script averages the atoms' charges, and gives any maximum of the density on a bond between two like atoms of a non-metal or metalloid to those atoms.", "Electrons between the atoms, as in an electride, count as an atom's unless the density has a maximum there.", "The values leave out spin–orbit coupling."], "values": {"mean_charges_e": {"Ta": 1.2, "Ru": -1.04, "Sb": 0.22}, "charges_of_unlike_sites_e": {"Ta1": 0.97, "Ta2": 1.32, "Ta3": 1.2}, "mean_basin_volumes_Å3": {"Ta": 13.6, "Ru": 17.6, "Sb": 16.3}}, "structure": {"cell": {"a": 4.314, "b": 6.879, "c": 12.778}, "sites": [["Ta", "2a", 0, 0, 0], ["Ta", "4i", 0, 0, 0.3211], ["Ta", "4j", 0.5, 0, 0.1492], ["Ru", "4h", 0, 0.2262, 0.5], ["Ru", "8l", 0, 0.2645, 0.1691], ["Sb", "2d", 0.5, 0, 0.5]], "relaxed_in": "r²SCAN", "starting_structure": "a calculated one from the Alexandria database"}, "ground_state": {"method": "r²SCAN", "program": "our DFT code", "energy_above_hull_meV_per_atom": 68, "magnetic_order": "none"}, "run_times": {"this_property": ["Our DFT code, r²SCAN single point with Bader charges (12 atoms, 480 k-points): 24 s on 16 vCPUs (Intel Xeon)."]}}